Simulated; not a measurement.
{"formula": "Pd8PtAl2", "space_group": "C2/m", "property": "relaxed structure and formation energy", "method": {"name": "r²SCAN", "program": "dft", "known_error": "On alloys and other crystals with few anions or none in our tests, it missed measured formation enthalpies by 0.05 eV per atom and volumes by 1.5% on average. Its competing phases and elements may have used any of our builds. Put on one zero, their energies agreed within 0.13 meV per atom in nine of ten, but about one magnetic run in fifty ended in another state."}, "notes": ["A learned potential took the relaxation's first steps, and DFT finished it. No distortion of lower symmetry was looked for, except any that an order of spins or orbitals brings, so the crystal may be unstable against one.", "The values with spin–orbit coupling rest on a further run, with no atom moved. All the others leave it out.", "The hull is built from a list of measured and predicted phases of these elements, in the same method. Most of those were relaxed by a learned potential and then loosely by DFT, which in a few left the potential's cell as it was.", "In our tests the cohesive energies of 22 transition metals missed by 0.4 eV per atom on average, and a compound carries its elements' errors in proportion.", "The states at the Fermi level are averaged over about 0.1 eV.", "A label such as Pd1 counts that element's sites, in the structure's order.", "The formation energy is relative to fcc Pd (ferromagnetic in r²SCAN, unlike the real metal; the moments lower that metal by about 10 meV per Pd atom), fcc Pt and fcc Al.", "Our list of phases has no other structure of this formula, so none was compared."], "values": {"formation_energy_eV_per_atom": -0.481, "energy_above_hull_meV_per_atom": 27, "cohesive_energy_eV_per_atom": 4.63, "band_gap_eV": 0.0, "states_at_fermi_level_per_eV_per_atom": 0.77, "unenhanced_sommerfeld_coefficient_mJ_per_K2_per_mol_of_atoms": 1.81, "density_g_per_cm3": 11.33, "volume_Å3_per_atom": 14.66, "magnetic_order": "none", "formation_energy_with_spin_orbit_eV_per_atom": -0.476, "band_gap_with_spin_orbit_eV": 0.0, "states_at_fermi_level_with_spin_orbit_per_eV_per_atom": 0.74, "dimensions_of_bonding": 3, "is_polar": false, "nearest_neighbours_Å": {"Pd–Al": 2.69, "Pd–Pd": 2.7, "Pd–Pt": 2.7}, "neighbours": {"Pd1": "9 Pd at 2.70 to 2.81 Å, 1 Pt at 2.71 Å and 2 Al at 2.73 Å [cuboctahedron]", "Pd2": "3 Al (1 at 2.72 and 2 at 2.74 Å), 8 Pd at 2.72 to 2.78 Å and 1 Pt at 2.74 Å [cuboctahedron]", "Pd3": "9 Pd at 2.70 to 2.79 Å and 3 Al (1 at 2.72 and 2 at 2.76 Å) [cuboctahedron]", "Pd4": "2 Al at 2.69 Å, 2 Pt at 2.70 Å and 8 Pd at 2.77 to 2.82 Å [cuboctahedron]", "Pt": "8 Pd (4 at 2.70, 2 at 2.71 and 2 at 2.74 Å) and 4 Al at 2.77 Å [cuboctahedron]", "Al": "10 Pd at 2.69 to 2.76 Å and 2 Pt at 2.77 Å [cuboctahedron]"}, "shortest_distances_of_other_pairs_Å": {"Al–Al": 3.9, "Pt–Pt": 3.93}, "lowest_mixture_of_other_formulas": [{"formula": "Pd5Al", "space_group": "Pnma", "share_of_atoms": 0.857, "formation_energy_eV_per_atom": -0.463, "structure_is_from": "the Materials Project"}, {"formula": "Pt3Al", "space_group": "P4/mbm", "share_of_atoms": 0.104, "formation_energy_eV_per_atom": -0.736, "structure_is_from": "the Materials Project"}, {"formula": "PdPtAl", "space_group": "Pnma", "share_of_atoms": 0.039, "formation_energy_eV_per_atom": -0.899, "structure_is_from": "our own calculations"}], "energy_above_that_mixture_meV_per_atom": 27}, "structure": {"cell": {"a": 13.963, "b": 3.927, "c": 6.078, "beta": 104.69}, "sites": [["Pd", "4i", 0.0918, 0, 0.4505], ["Pd", "4i", 0.183, 0, 0.9111], ["Pd", "4i", 0.2721, 0, 0.3651], ["Pd", "4i", 0.4559, 0, 0.2637], ["Pt", "2a", 0, 0, 0], ["Al", "4i", 0.3632, 0, 0.8176]], "relaxed_in": "r²SCAN", "before_relaxation": {"source": "a calculated one from the Alexandria database", "space_group": "C2/m", "cell": {"a": 14.097, "b": 3.964, "c": 6.13, "beta": 104.53}, "sites": [["Pd", "4i", 0.0917, 0, 0.4494], ["Pd", "4i", 0.1829, 0, 0.9121], ["Pd", "4i", 0.2724, 0, 0.3657], ["Pd", "4i", 0.4559, 0, 0.2638], ["Pt", "2a", 0, 0, 0], ["Al", "4i", 0.363, 0, 0.8176]]}}, "notes_on_the_results": {"notes": ["The relaxed crystal is itself among the listed phases, one from Alexandria.", "No lower state came from starting with parallel or opposed spins."]}, "run_times": {"relaxation_and_ground_state": ["The learned potential PET-MAD, first guess at the structure, which DFT may not use (11 atoms): 13 s on 4 vCPUs (Intel Xeon).", "r²SCAN single point, 5 runs (11 atoms): from 12 s (200 k-points, light settings) to 50 s (240 k-points, light settings) on 4 vCPUs (Intel Xeon), summing to 1.8 min.", "r²SCAN single point, 8 runs: from 7 s (11 atoms, 200 k-points, spin-polarised, light settings) to 33 s (22 atoms, 120 k-points, spin-polarised, light settings) on 16 vCPUs, summing to 1.8 min.", "r²SCAN relaxation (11 atoms, 240 k-points, 6 steps): 8 s on 16 vCPUs (AMD EPYC).", "r²SCAN single point with band energies (11 atoms, 315 k-points, bands at 372 k-points): 21 s on 16 vCPUs (Intel Xeon).", "r²SCAN single point with density of states (11 atoms, 135 k-points, 1,080-point k-mesh for the density of states): 8 s on 16 vCPUs (AMD EPYC).", "r²SCAN+SOC single point with density of states (11 atoms, 135 k-points, 1,080-point k-mesh for the density of states): 31 s on 16 vCPUs (AMD EPYC).", "Together these used 56 vCPU-minutes."]}}